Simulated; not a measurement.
{"formula": "RbCdSnCl5", "space_group": "C2/c", "property": "relaxed structure and formation energy", "method": {"name": "r²SCAN+rVV10", "program": "dft"}, "notes": ["A learned potential took the relaxation's first steps, and DFT finished it. No distortion of lower symmetry was looked for, except any that an order of spins or orbitals brings, so the crystal may be unstable against one.", "The values with spin–orbit coupling rest on a further run, with no atom moved. All the others leave it out.", "The hull is built from a list of measured and predicted phases of these elements, in the same method. Most of those were relaxed by a learned potential and then loosely by DFT, which in a few left the potential's cell as it was.", "A label such as Cl1 counts that element's sites, in the structure's order.", "The formation energy is relative to bcc Rb, hcp Cd, grey Sn and Cl₂ molecules.", "Our list of phases has no other structure of this formula, so none was compared.", "The gap of a halide in r²SCAN+rVV10 is typically 25 to 35% too narrow, by our tests."], "structure": {"cell": {"a": 9.027, "b": 12.473, "c": 9.824, "beta": 112.43}, "sites": [["Rb", "4e", 0, 0.3513, 0.25], ["Cd", "4e", 0, 0.683, 0.25], ["Sn", "4a", 0, 0, 0], ["Cl", "4e", 0, 0.0948, 0.25], ["Cl", "8f", 0.1238, 0.2083, 0.6122], ["Cl", "8f", 0.1775, 0.4339, 0.9529]], "relaxed_in": "r²SCAN+rVV10", "before_relaxation": {"source": "a calculated one from the Alexandria database", "space_group": "C2/c", "cell": {"a": 9.388, "b": 12.659, "c": 10.263, "beta": 113.42}, "sites": [["Rb", "4e", 0, 0.3414, 0.25], ["Cd", "4e", 0, 0.6844, 0.25], ["Sn", "4a", 0, 0, 0], ["Cl", "4e", 0, 0.0832, 0.25], ["Cl", "8f", 0.1171, 0.208, 0.6134], ["Cl", "8f", 0.1808, 0.4381, 0.9358]]}}, "values": {"formation_energy_eV_per_atom": -1.514, "energy_above_hull_meV_per_atom": 90, "cohesive_energy_eV_per_atom": 3.04, "band_gap_eV": 2.82, "gap_is_direct": false, "least_direct_gap_eV": 2.96, "density_g_per_cm3": 3.21, "volume_Å3_per_atom": 31.95, "magnetic_order": "none", "formation_energy_with_spin_orbit_eV_per_atom": -1.509, "band_gap_with_spin_orbit_eV": 2.79, "least_direct_gap_with_spin_orbit_eV": 2.93, "dimensions_of_bonding": 3, "is_polar": false, "nearest_neighbours_Å": {"Cd–Cl": 2.46, "Sn–Cl": 2.73, "Rb–Cl": 3.2}, "neighbours": {"Rb": "9 Cl at 3.20 to 3.96 Å", "Cd": "4 Cl (2 at 2.46 and 2 at 2.50 Å) [CdCl₄ tetrahedron, angles 100 to 118°]", "Sn": "6 Cl (2 at 2.73, 2 at 2.88 and 2 at 2.89 Å) [SnCl₆ octahedron, angles 80 to 100°]", "Cl1": "2 Sn at 2.73 Å (129° apart) and 1 Rb at 3.20 Å", "Cl2": "1 Cd at 2.46 Å, 1 Sn at 2.88 Å (Cd–Cl–Sn 121°) and 2 Rb at 3.23 and 3.75 Å", "Cl3": "1 Cd at 2.50 Å, 1 Sn at 2.89 Å (Cd–Cl–Sn 127°) and 2 Rb at 3.36 and 3.96 Å"}, "lowest_mixture_of_other_formulas": [{"formula": "RbSn2Cl5", "space_group": "I4/mcm", "share_of_atoms": 0.5, "formation_energy_eV_per_atom": -1.53, "structure_is_by_analogy": true}, {"formula": "RbCdCl3", "space_group": "Pnma", "share_of_atoms": 0.312, "formation_energy_eV_per_atom": -1.829, "structure_is_from": "the Materials Project"}, {"formula": "CdCl2", "space_group": "R-3m", "share_of_atoms": 0.188, "formation_energy_eV_per_atom": -1.429, "structure_is_from": "the Materials Project"}], "energy_above_that_mixture_meV_per_atom": 90}, "notes_on_the_results": {"notes": ["Through its 4 Cl, Cd shares corners with 4 Sn. Through its 6 Cl, Sn shares corners with 4 Cd and 2 Sn (Sn–Cl–Sn 129°). That count leaves out Rb.", "No moments survive from a start with parallel spins.", "The band gap is indirect, from the zone-boundary point k = (0, 1, 0) to Γ. The least direct gap lies at the zone-boundary point k = (0.5, 0.5, 0). Here k is in the reciprocal axes of the conventional cell."], "on_the_method": {"known_error": "On compounds with a large volume per atom in our tests, it missed measured formation enthalpies by 0.06 eV per atom and volumes by 1.7% on average. Its competing phases and elements may have used any of our builds. Put on one zero, their energies agreed within 0.13 meV per atom in nine of ten, but about one magnetic run in fifty ended in another state."}}, "run_times": {"relaxation_and_ground_state": ["The learned potential PET-MAD, first guess at the structure, which DFT may not use (16 atoms): 13 s on 4 vCPUs (AMD EPYC).", "r²SCAN+rVV10 single point, 2 runs (16 atoms): 9 s (3×3×3 k-mesh, spin-polarised) and 10 s (84 k-points) on 16 vCPUs (Intel Xeon).", "r²SCAN+rVV10 single point (16 atoms, 16 k-points): 16 s on 4 vCPUs (Intel Xeon).", "r²SCAN+rVV10 relaxation (16 atoms, 3×3×3 k-mesh, 5 steps): 12 s on 16 vCPUs (Intel Xeon).", "r²SCAN+rVV10 single point with band energies, 2 runs (16 atoms, 3×3×3 k-mesh): 17 s (bands at 52 k-points) and 18 s (bands at 32 k-points) on 16 vCPUs (Intel Xeon).", "r²SCAN+rVV10+SOC single point with band energies (16 atoms, 16 k-points, bands at 11 k-points): 15 s on 16 vCPUs (Intel Xeon).", "Together these used 24 vCPU-minutes."]}}